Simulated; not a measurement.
{"formula": "Sr3Ga2P4", "space_group": "C2/c", "property": "surface energy and band edges", "of": {"face": "(1 0 1)", "termination": "Ga, with P at 0.12 Å beneath it as cut"}, "method": {"name": "r²SCAN on a slab, with HSE06 for the band edges that are marked so", "program": "dft", "known_error": "In our tests on ten faces, ionisation energies were on average 0.4 eV off in HSE06 and 0.8 in r²SCAN, and up to 1.1 and 1.7 too low (MgO), and seven faces' affinities 0.3 and 0.4 eV off on average, and up to 0.9 and 1.2; the surface energy is untested."}, "notes": ["The cut breaks 10.6 Sr–P (3.01 to 3.48 Å) and 2.6 Ga–P (2.38 Å) bonds per nm², for the two new faces together.", "The slab is bare and stoichiometric. A learned potential (PET-OMat) chose its cut and starting positions, from which r²SCAN relaxed it, with its middle held. A reconstruction may have been missed.", "The remaining notes are on the crystal's structure and ground state.", "The gap in r²SCAN is typically 20 to 30% too narrow, by our tests."], "caution": "The crystal's structure or ground state is in some doubt; see the notes after the results.", "structure": {"cell": {"a": 13.201, "b": 10.219, "c": 6.661, "beta": 90.41}, "sites": [["Sr", "4e", 0, 0.1003, 0.25], ["Sr", "8f", 0.1235, 0.3712, 0.5393], ["Ga", "8f", 0.2037, 0.1205, 0.9174], ["P", "8f", 0.1194, 0.3231, 0.0224], ["P", "8f", 0.1581, 0.0817, 0.5757]], "relaxed_in": "r²SCAN", "starting_structure": "a calculated one from the Materials Project", "slab": {"atoms": 108, "thickness_A": 17.8, "surface_cell": {"a": 10.22, "b": 14.83, "gamma": 90.0}}}, "values": {"surface_energy_J_per_m2": 0.52, "ionisation_energy_eV": 3.67, "electron_affinity_eV": 2.24, "ionisation_energy_hse06_eV": 3.87, "electron_affinity_hse06_eV": 2.09, "gap_at_face_eV": 1.43, "tensile_surface_stress_averaged_over_directions_N_per_m": 0.4, "outer_atoms_move_out_from_slab_middle_A": {"Ga": -0.69}}, "ground_state": {"method": "r²SCAN", "program": "dft", "energy_above_hull_meV_per_atom": 0, "magnetic_order": "none"}, "notes_on_the_results": {"notes": ["The remaining notes are on the crystal's structure and ground state.", "Learned potentials relaxed some other structures of this formula and put them higher, and DFT didn't calculate them, so one may still be lower."]}, "run_times": {"this_property": ["The learned potential PET-OMat, first guess at the structure, which DFT may not use (18 atoms): 8 s on 4 vCPUs (AMD EPYC).", "The learned potential PET-OMat, screening and relaxations of candidate slabs, 3 runs (at most 128 atoms): from 70 s (1 face) to 9.8 min (14 faces) on 16 vCPUs (AMD EPYC), summing to 12 min.", "r²SCAN relaxation in a fixed cell, 8 runs (cell with vacuum): from 19 s (36 atoms, 6 k-points, 5 steps) to 97 s (108 atoms, 4 k-points, 5 steps) on 16 vCPUs (AMD EPYC), summing to 6.6 min.", "r²SCAN single point, 17 runs: from 15 s (36 atoms, 12 k-points, cell with vacuum) to 7.7 min (108 atoms, 28 k-points, cell with vacuum) on 16 vCPUs (AMD EPYC), summing to 26 min.", "r²SCAN single point, 5 runs: from 12 s (18 atoms, 36 k-points) to 43 s (36 atoms, 4 k-points, cell with vacuum) on 4 vCPUs (AMD EPYC), summing to 2.3 min.", "r²SCAN single point with band energies, 4 runs (cell with vacuum): from 62 s (54 atoms, 12 k-points, bands at 20 k-points) to 6.9 min (108 atoms, 6 k-points, bands at 17 k-points) on 16 vCPUs (AMD EPYC), summing to 12 min.", "r²SCAN single point with band energies, 2 runs (18 atoms, bands at 1 k-point): 12 s (16 k-points) and 18 s (36 k-points) on 4 vCPUs (AMD EPYC).", "HSE06 single point with band energies (18 atoms, 36 k-points, bands at 4 k-points): 30 s on 32 vCPUs (AMD EPYC).", "HSE06 single point (72 atoms, 2 k-points, cell with vacuum): 41 min on 32 vCPUs (AMD EPYC).", "HSE06 single point, 3 runs (cell with vacuum): from 9.2 min (36 atoms, 4 k-points) to 28 min (72 atoms, 2 k-points) on 16 vCPUs (AMD EPYC), summing to 49 min.", "Together these used 51 vCPU-hours.", "These runs were for 5 cuts of its faces together."]}}